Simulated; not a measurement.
{"formula": "Rh2Si", "space_group": "Pnma", "property": "relaxed structure and ground state", "method": {"name": "vdW-DF2", "program": "VASP 6.6.1", "in_general": "The crystal is relaxed with density functional theory in VASP, a plane-wave PAW code, using vdW-DF2, a nonlocal van der Waals functional, with spin. DFT starts from a learned potential's guess (PET-MAD or PET-OMat) where that lies near the starting structure, and from the starting structure too where the guess goes far. A few collinear magnetic orders are tried wherever a moment survives, and the relaxation keeps the starting symmetry unless such an order lowers it. All this is at 0 K, for perfectly ordered crystals, without zero-point energy, spin–orbit coupling or a Hubbard U. VASP gives the energies, forces and stresses, and our own optimiser moves the atoms and the cell, with the stress corrected for the finite cutoff."}, "structure": {"cell": {"a": 5.87, "b": 4.039, "c": 7.429}, "sites": [["Rh", "4c", 0.0232, 0.25, 0.1814], ["Rh", "4c", 0.1487, 0.25, 0.5734], ["Si", "4c", 0.2354, 0.25, 0.8934]], "relaxed_in": "vdW-DF2", "starting_structure": "a calculated one from the Materials Project", "before_relaxation": {"space_group": "Pnma", "cell": {"a": 5.457, "b": 3.926, "c": 7.376}, "sites": [["Rh", "4c", 0.027, 0.25, 0.1964], ["Rh", "4c", 0.159, 0.25, 0.5699], ["Si", "4c", 0.2232, 0.25, 0.8937]]}}, "values": {"volume_Å3_per_atom": 14.68, "density_g_per_cm3": 8.82, "formation_energy_eV_per_atom": -0.479, "band_gap_eV": 0.0, "magnetic_order": "none"}, "notes_on_the_results": {"notes": ["Relaxed Rh₂Si: space group Pnma, 12 atoms in the primitive cell, 14.68 Å³ per atom, 8.82 g/cm³", "Neighbours: Rh1 has 5 Si (1 at 2.48, 2 at 2.59 and 2 at 2.93 Å) and 8 Rh (5 at 2.90, 1 at 3.00 and 2 at 3.11 Å). Rh2 has 4 Si (1 at 2.43, 1 at 2.44 and 2 at 2.52 Å) and 8 Rh (2 at 2.88, 5 at 2.90 and 1 at 3.00 Å). Si has 9 Rh (7 at 2.43 to 2.59 and 2 at 2.93 Å). The shortest Si–Si distance is 3.63 Å.", "Formation energy: −0.479 eV per atom, from fcc Rh (space group Fm-3m) and Si (space group Fd-3m).", "Magnetism: no moments. No lower state came from starting with parallel or opposed spins.", "Band gap (vdW-DF2): none, so it is a metal. The density of states at the Fermi level, averaged over about 0.1 eV, is 0.88 per eV per atom."]}, "run_times": {"this_calculation": ["VASP, vdW-DF2 single point, 9 runs (12 atoms): from 75 s (144 k-points, light settings) to 3.6 min (144 k-points, spin-polarised, light settings) on 16 vCPUs, summing to 24 min.", "The learned potential PET-OMat, finite-difference Hessian to precondition DFT's relaxation (12 atoms): 7 s on 4 vCPUs (Intel Xeon).", "VASP, vdW-DF2 relaxation (12 atoms, 120 k-points, 5 steps): 7.5 min on 16 vCPUs (Intel Xeon).", "VASP, vdW-DF2 single point with band energies (12 atoms, 240 k-points, bands at 150 k-points): 7.0 min on 16 vCPUs (AMD EPYC).", "Together these used 10 vCPU-hours."]}}